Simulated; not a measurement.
{"material": "Ge/Si₀.₂₅Ge₀.₇₁₈₇₅Sn₀.₀₃₁₂₅ on Si(001)", "family": "junctions of silicon, germanium and tin", "design": {"substrate": "Si", "face": "001", "first": "Ge", "second": "Si0.25Ge0.71875Sn0.03125"}, "junction": "Ge/Si₀.₂₅Ge₀.₇₁₈₇₅Sn₀.₀₃₁₂₅ on Si(001)", "substrate": "Si", "face": "001", "method": "VASP. Each layer is strained to the substrate's lattice and relaxed in r²SCAN+rVV10. Its band edges are HSE06's, plus the shift that spin–orbit coupling gives the valence edge in r²SCAN. A superlattice of the two, relaxed in r²SCAN, lines them up. An alloy's conduction edge is the centre of its lowest unfolded valley. Its valence edge comes from the centre of its cell's three top levels, split again by the standard three-band formula, with its parents' calculated splitting under this strain and the cell's own strength of spin–orbit coupling.", "check_against_measurements": {"summary": "Against 19 measured junctions on (001), the barrier for holes missed by 0.10 eV on average, which passed narrowly. Most were measured by only one laboratory each, 17 have pure silicon as one side, and only three differ in tin, by up to 10%. The four barriers for electrons all join silicon to alloys with at most 35% germanium, so those in germanium-rich or tin alloys are unchecked, as are junctions of germanium with its tin alloys, the (110) face and the gaps.", "properties": {"barrier for holes": {"bar": "met", "least_change_taken_as_resolved": "0.2 eV"}, "barrier for electrons": {"bar": "missed, with only four measured junctions against the six needed, though those were 0.05 eV off on average", "least_change_taken_as_resolved": "0.2 eV"}}}, "limits": "The atoms are at rest and the interfaces abrupt. Each layer is taken as coherent and uniform, whether or not it could be grown so. This method's gaps are mostly too small, by up to about 0.3 eV in cubic III–V compounds, 0.5 in cubic II–VI ones and 0.9 in ZnO, so it can close a narrow gap that is really open. Against the centre of the top levels in cells of 256 atoms, in r²SCAN without spin–orbit coupling, an alloy's valence edge was mostly within 0.04 eV, but up to 0.12 too low in alloys of very unlike anions, whose highest, partly localised level lay up to 0.18 above it. The small cell also mixes the valleys, so the conduction edge can lie 0.3 eV above the cell's lowest level, and is then uncertain by about 0.1.", "definition": "A barrier is the step in energy that a carrier meets in passing from the first layer into the second, as the mean of the superlattice's two interfaces. For electrons it is the second layer's conduction edge less the first's, and for holes the first layer's valence edge less the second's.", "barriers_eV": {"HSE06": {"electrons": -0.138, "holes": 0.169}, "HSE06 with spin–orbit coupling": {"electrons": -0.138, "holes": 0.18}}, "alignment_as_calculated": "of type II, with electrons in the second layer and holes in the first, whose edges lie 0.32 eV apart, though its smaller barrier is near enough to zero for the method's error to change the type", "first_layer": {"material": "Ge", "cell": "four atoms", "unstrained_a_by_Vegards_law_A": 5.65, "mean_strain_in_plane_percent": -3.86, "strain_along_growth_axis_percent": 2.84, "mean_tensile_stress_in_plane_GPa": -6.5, "mean_bond_lengths_A": {"Ge–Ge": 2.408}, "band_gap_eV": {"HSE06": 0.553, "HSE06 with spin–orbit coupling": 0.455}, "HSE06_valleys_above_conduction_edge_eV": {"Δ": [-0.0, -0.0, 0.68], "L": [0.13, 0.13, 0.13, 0.13], "X": [0.23, 0.23, 0.83], "Γ": [0.62]}, "r2SCAN_splitting_of_top_two_valence_bands_eV": 0.162, "structure_before_relaxing": {"cell_A": [[3.841, 0.0, 0.0], [0.0, 3.841, 0.0], [0.0, 0.0, 5.863]], "symbols": ["Ge", "Ge", "Ge", "Ge"], "positions_A": [[0.0, 0.0, 0.733], [1.92, 0.0, 2.199], [1.92, 1.92, 3.664], [0.0, 1.92, 5.13]]}, "structure_after_relaxing": {"cell_A": [[3.841, 0.0, 0.0], [0.0, 3.841, 0.0], [0.0, 0.0, 5.81]], "symbols": ["Ge", "Ge", "Ge", "Ge"], "positions_A": [[0.0, -0.0, 0.726], [1.92, 0.0, 2.179], [1.92, 1.92, 3.632], [-0.0, 1.92, 5.084]]}}, "second_layer": {"material": "Si0.25Ge0.71875Sn0.03125", "cell": "one special quasirandom structure of 32 atoms", "unstrained_a_by_Vegards_law_A": 5.623, "mean_strain_in_plane_percent": -3.4, "strain_along_growth_axis_percent": 2.39, "mean_tensile_stress_in_plane_GPa": -5.6, "mean_bond_lengths_A": {"Ge–Ge": 2.41, "Ge–Sn": 2.529, "Si–Ge": 2.378, "Si–Si": 2.336, "Si–Sn": 2.502}, "band_gap_eV": {"HSE06": 0.584, "HSE06 with spin–orbit coupling": 0.497}, "HSE06_valleys_above_conduction_edge_eV": {"Δ": [0.0, 0.0, 0.51], "X": [0.13, 0.15, 0.58], "L": [0.35, 0.36, 0.34, 0.38], "Γ": [1.19]}, "splitting_of_top_two_valence_bands_from_its_parents_under_this_strain_eV": 0.141, "small_cells_own_highest_level_above_the_valence_edge_eV": 0.014, "structure_before_relaxing": {"cell_A": [[7.682, 0.0, 0.0], [0.0, 7.682, 0.0], [0.0, 0.0, 11.617]], "symbols": ["Ge", "Ge", "Ge", "Ge", "Ge", "Si", "Ge", "Si", "Ge", "Ge", "Ge", "Ge", "Ge", "Ge", "Si", "Ge", "Sn", "Ge", "Ge", "Ge", "Si", "Ge", "Ge", "Ge", "Ge", "Ge", "Si", "Ge", "Si", "Ge", "Si", "Si"], "positions_A": [[0.0, 0.0, 0.726], [1.92, 0.0, 2.178], [1.92, 1.92, 3.63], [0.0, 1.92, 5.083], [0.0, 0.0, 6.535], [1.92, 0.0, 7.987], [1.92, 1.92, 9.439], [0.0, 1.92, 10.891], [0.0, 3.841, 0.726], [1.92, 3.841, 2.178], [1.92, 5.762, 3.63], [0.0, 5.762, 5.083], [0.0, 3.841, 6.535], [1.92, 3.841, 7.987], [1.92, 5.762, 9.439], [0.0, 5.762, 10.891], [3.841, 0.0, 0.726], [5.762, 0.0, 2.178], [5.762, 1.92, 3.63], [3.841, 1.92, 5.083], [3.841, 0.0, 6.535], [5.762, 0.0, 7.987], [5.762, 1.92, 9.439], [3.841, 1.92, 10.891], [3.841, 3.841, 0.726], [5.762, 3.841, 2.178], [5.762, 5.762, 3.63], [3.841, 5.762, 5.083], [3.841, 3.841, 6.535], [5.762, 3.841, 7.987], [5.762, 5.762, 9.439], [3.841, 5.762, 10.891]]}, "structure_after_relaxing": {"cell_A": [[7.682, 0.0, 0.0], [0.0, 7.682, 0.0], [0.0, 0.0, 11.515]], "symbols": ["Ge", "Ge", "Ge", "Ge", "Ge", "Si", "Ge", "Si", "Ge", "Ge", "Ge", "Ge", "Ge", "Ge", "Si", "Ge", "Sn", "Ge", "Ge", "Ge", "Si", "Ge", "Ge", "Ge", "Ge", "Ge", "Si", "Ge", "Si", "Ge", "Si", "Si"], "positions_A": [[-0.005, 0.015, 0.704], [1.844, 0.0, 2.23], [1.921, 1.943, 3.628], [0.003, 1.93, 5.075], [0.022, -0.018, 6.509], [1.944, -0.03, 7.919], [1.883, 1.907, 9.322], [0.0, 1.916, 10.791], [-0.001, 3.828, 0.686], [1.926, 3.849, 2.14], [1.911, 5.745, 3.63], [-0.025, 5.746, 5.043], [-0.002, 3.852, 6.489], [1.931, 3.869, 7.901], [1.932, 5.771, 9.317], [0.004, 5.767, 10.739], [3.849, -0.041, 0.692], [5.841, -0.029, 2.257], [5.76, 1.938, 3.634], [3.837, 1.918, 5.107], [3.819, -0.009, 6.512], [5.735, -0.027, 7.926], [5.8, 1.933, 9.344], [3.84, 2.0, 10.716], [3.841, 3.884, 0.674], [5.755, 3.875, 2.164], [5.768, 5.748, 3.635], [3.863, 5.764, 5.072], [3.844, 3.848, 6.493], [5.752, 3.865, 7.906], [5.751, 5.746, 9.338], [3.838, 5.68, 10.654]]}}, "superlattice_before_relaxing": {"cell_A": [[7.682, 0.0, 0.0], [0.0, 7.682, 0.0], [0.0, 0.0, 34.704]], "symbols": ["Ge", "Ge", "Ge", "Ge", "Ge", "Ge", "Ge", "Ge", "Ge", "Ge", "Ge", "Ge", "Ge", "Ge", "Ge", "Ge", "Ge", "Ge", "Ge", "Ge", "Ge", "Ge", "Ge", "Ge", "Ge", "Ge", "Ge", "Ge", "Ge", "Ge", "Ge", "Ge", "Ge", "Ge", "Ge", "Ge", "Ge", "Ge", "Ge", "Ge", "Ge", "Ge", "Ge", "Ge", "Ge", "Ge", "Ge", "Ge", "Ge", "Ge", "Ge", "Ge", "Ge", "Si", "Ge", "Si", "Ge", "Ge", "Ge", "Ge", "Ge", "Ge", "Si", "Ge", "Sn", "Ge", "Ge", "Ge", "Si", "Ge", "Ge", "Ge", "Ge", "Ge", "Si", "Ge", "Si", "Ge", "Si", "Si", "Ge", "Ge", "Ge", "Ge", "Ge", "Ge", "Ge", "Ge", "Sn", "Ge", "Ge", "Ge", "Ge", "Ge", "Si", "Ge"], "positions_A": [[0.0, 0.0, 0.726], [1.92, 0.0, 2.179], [1.92, 1.92, 3.632], [0.0, 1.92, 5.084], [0.0, 0.0, 6.537], [1.92, 0.0, 7.989], [1.92, 1.92, 9.442], [0.0, 1.92, 10.895], [0.0, 0.0, 12.347], [1.92, 0.0, 13.8], [1.92, 1.92, 15.252], [0.0, 1.92, 16.705], [0.0, 3.841, 0.726], [1.92, 3.841, 2.179], [1.92, 5.762, 3.632], [0.0, 5.762, 5.084], [0.0, 3.841, 6.537], [1.92, 3.841, 7.989], [1.92, 5.762, 9.442], [0.0, 5.762, 10.895], [0.0, 3.841, 12.347], [1.92, 3.841, 13.8], [1.92, 5.762, 15.252], [0.0, 5.762, 16.705], [3.841, 0.0, 0.726], [5.762, 0.0, 2.179], [5.762, 1.92, 3.632], [3.841, 1.92, 5.084], [3.841, 0.0, 6.537], [5.762, 0.0, 7.989], [5.762, 1.92, 9.442], [3.841, 1.92, 10.895], [3.841, 0.0, 12.347], [5.762, 0.0, 13.8], [5.762, 1.92, 15.252], [3.841, 1.92, 16.705], [3.841, 3.841, 0.726], [5.762, 3.841, 2.179], [5.762, 5.762, 3.632], [3.841, 5.762, 5.084], [3.841, 3.841, 6.537], [5.762, 3.841, 7.989], [5.762, 5.762, 9.442], [3.841, 5.762, 10.895], [3.841, 3.841, 12.347], [5.762, 3.841, 13.8], [5.762, 5.762, 15.252], [3.841, 5.762, 16.705], [7.677, 0.015, 18.136], [1.844, 0.0, 19.661], [1.921, 1.943, 21.06], [0.003, 1.93, 22.506], [0.022, 7.664, 23.94], [1.944, 7.652, 25.351], [1.883, 1.907, 26.753], [0.0, 1.916, 28.222], [7.681, 3.828, 18.117], [1.926, 3.849, 19.572], [1.911, 5.745, 21.061], [7.657, 5.746, 22.474], [7.68, 3.852, 23.92], [1.931, 3.869, 25.332], [1.932, 5.771, 26.748], [0.004, 5.767, 28.17], [3.849, 7.641, 18.124], [5.841, 7.653, 19.688], [5.76, 1.938, 21.065], [3.837, 1.918, 22.538], [3.819, 7.673, 23.943], [5.735, 7.655, 25.357], [5.8, 1.933, 26.775], [3.84, 2.0, 28.147], [3.841, 3.884, 18.105], [5.755, 3.875, 19.595], [5.768, 5.748, 21.066], [3.863, 5.764, 22.503], [3.844, 3.848, 23.924], [5.752, 3.865, 25.337], [5.751, 5.746, 26.769], [3.838, 5.68, 28.086], [7.677, 0.015, 29.651], [1.844, 0.0, 31.176], [1.921, 1.943, 32.575], [0.003, 1.93, 34.022], [7.681, 3.828, 29.633], [1.926, 3.849, 31.087], [1.911, 5.745, 32.576], [7.657, 5.746, 33.989], [3.849, 7.641, 29.639], [5.841, 7.653, 31.204], [5.76, 1.938, 32.58], [3.837, 1.918, 34.053], [3.841, 3.884, 29.62], [5.755, 3.875, 31.11], [5.768, 5.748, 32.582], [3.863, 5.764, 34.019]]}, "superlattice_after_relaxing": {"cell_A": [[7.682, 0.0, 0.0], [0.0, 7.682, 0.0], [0.0, 0.0, 34.704]], "symbols": ["Ge", "Ge", "Ge", "Ge", "Ge", "Ge", "Ge", "Ge", "Ge", "Ge", "Ge", "Ge", "Ge", "Ge", "Ge", "Ge", "Ge", "Ge", "Ge", "Ge", "Ge", "Ge", "Ge", "Ge", "Ge", "Ge", "Ge", "Ge", "Ge", "Ge", "Ge", "Ge", "Ge", "Ge", "Ge", "Ge", "Ge", "Ge", "Ge", "Ge", "Ge", "Ge", "Ge", "Ge", "Ge", "Ge", "Ge", "Ge", "Ge", "Ge", "Ge", "Ge", "Ge", "Si", "Ge", "Si", "Ge", "Ge", "Ge", "Ge", "Ge", "Ge", "Si", "Ge", "Sn", "Ge", "Ge", "Ge", "Si", "Ge", "Ge", "Ge", "Ge", "Ge", "Si", "Ge", "Si", "Ge", "Si", "Si", "Ge", "Ge", "Ge", "Ge", "Ge", "Ge", "Ge", "Ge", "Sn", "Ge", "Ge", "Ge", "Ge", "Ge", "Si", "Ge"], "positions_A": [[-0.006, 0.001, 0.723], [1.921, -0.005, 2.168], [1.926, 1.916, 3.624], [0.004, 1.92, 5.077], [0.001, 0.002, 6.532], [1.924, 0.0, 7.978], [1.927, 1.917, 9.428], [0.0, 1.907, 10.863], [0.002, 0.001, 12.334], [1.916, 0.003, 13.799], [1.891, 1.941, 15.234], [-0.011, 1.921, 16.729], [-0.004, 3.841, 0.79], [1.936, 3.849, 2.194], [1.924, 5.769, 3.637], [0.0, 5.763, 5.084], [0.001, 3.84, 6.531], [1.922, 3.842, 7.983], [1.926, 5.766, 9.428], [0.001, 5.776, 10.865], [0.002, 3.84, 12.277], [1.886, 3.838, 13.755], [1.89, 5.741, 15.222], [-0.002, 5.76, 16.723], [3.847, -0.007, 0.72], [5.761, 0.002, 2.181], [5.755, 1.916, 3.641], [3.837, 1.917, 5.085], [3.84, 0.001, 6.532], [5.758, 0.001, 7.977], [5.755, 1.917, 9.428], [3.84, 1.921, 10.89], [3.839, 0.001, 12.345], [5.766, -0.0, 13.79], [5.791, 1.941, 15.214], [3.851, 2.009, 16.611], [3.847, 3.85, 0.727], [5.747, 3.841, 2.206], [5.759, 5.768, 3.638], [3.841, 5.766, 5.086], [3.84, 3.841, 6.53], [5.76, 3.841, 7.981], [5.756, 5.766, 9.429], [3.84, 5.762, 10.889], [3.839, 3.841, 12.343], [5.796, 3.843, 13.748], [5.791, 5.742, 15.218], [3.842, 5.673, 16.605], [7.675, -0.004, 18.19], [1.853, 0.005, 19.693], [1.918, 1.94, 21.099], [0.004, 1.927, 22.544], [0.023, 7.657, 23.961], [1.945, 7.651, 25.365], [1.886, 1.903, 26.761], [0.001, 1.915, 28.216], [7.671, 3.843, 18.185], [1.932, 3.838, 19.607], [1.923, 5.743, 21.083], [7.659, 5.746, 22.487], [7.68, 3.857, 23.943], [1.934, 3.87, 25.349], [1.937, 5.773, 26.757], [0.005, 5.769, 28.162], [3.85, 7.679, 18.143], [5.831, 7.653, 19.723], [5.763, 1.93, 21.109], [3.836, 1.914, 22.568], [3.818, 7.672, 23.966], [5.734, 7.653, 25.371], [5.796, 1.931, 26.784], [3.839, 1.994, 28.16], [3.851, 3.843, 18.147], [5.748, 3.865, 19.649], [5.757, 5.749, 21.098], [3.861, 5.763, 22.536], [3.844, 3.846, 23.945], [5.749, 3.867, 25.353], [5.746, 5.747, 26.779], [3.837, 5.685, 28.095], [7.678, 0.015, 29.636], [1.827, -0.002, 31.177], [1.906, 1.951, 32.558], [-0.002, 1.956, 34.019], [7.685, 3.829, 29.611], [1.917, 3.854, 31.073], [1.888, 5.74, 32.573], [7.65, 5.727, 34.019], [3.85, 7.638, 29.66], [5.86, 7.652, 31.203], [5.776, 1.955, 32.552], [3.843, 1.925, 33.987], [3.838, 3.887, 29.619], [5.766, 3.881, 31.082], [5.792, 5.736, 32.565], [3.87, 5.76, 33.955]]}, "run_times": ["r²SCAN+rVV10 relaxation of a strained layer in VASP, 2 runs (4 to 32 atoms): 154 to 1,699 s each on 16 vCPUs (AMD EPYC, Intel Xeon).", "r²SCAN and HSE06 levels of a strained layer in VASP, 2 runs (4 to 32 atoms): 197 to 4,056 s each on 16 vCPUs (AMD EPYC).", "r²SCAN levels of a strained layer, without and with spin–orbit coupling, in VASP, 2 runs (4 to 32 atoms): 65 to 906 s each on 16 vCPUs (AMD EPYC, Intel Xeon).", "r²SCAN relaxation of the superlattice in VASP (96 atoms): 1,127 s on 60 vCPUs (Intel Xeon)."]}